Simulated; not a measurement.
{"formula": "Cd2Si2AsP3", "space_group": "C2", "property": "point defect", "of": {"defect": "C on As's site"}, "method": {"name": "HSE06 supercell at one k-point, with the atoms held where r²SCAN left them after a search in PBEsol, and corrected for its size", "program": "VASP 6.6.1, with our DFT code for the band gap and the permittivities, and pydefect 0.10.1 for the correction", "known_error": "Only two deep acceptors' levels were checked, which were 0.06 and 0.13 eV deeper than measured."}, "notes": ["Charges from +1 to −1 were calculated, in a supercell of 48 atoms whose images lie 10.5 Å apart. There, at one mean-value k-point, away from Γ, VASP relaxed nine defect structures with PBEsol, and then, with r²SCAN, the best at each charge that the defect held. A relaxation stops, often at its first step in the second functional, once it is predicted to gain under 4 meV more in the first or 8 meV in the second, and that gain is counted. One that runs out of steps may have up to 50 meV left. The size correction (after Kumagai and Oba) uses a static permittivity of 12.1 to 12.8 by axis.", "Only the nearest neighbours are listed, so longer bonds may be left out.", "A shallow level's depth isn't the hybrid's own, since the model takes its mass and permittivity from the study in r²SCAN.", "The remaining notes are on the crystal's structure and ground state.", "The gap in r²SCAN is typically 20 to 30% too narrow, by our tests."], "caution": "Some of these results are doubtful; see the notes after them.", "values": {"host_band_gap_eV": 1.91, "stable_charges": [0, -1], "transition_levels": [{"charges": "0/-1", "above_valence_band_eV": 0.03, "below_conduction_band_eV": 1.88, "kind": "shallow acceptor"}]}, "structure": {"cell": {"a": 12.007, "b": 5.73, "c": 5.77, "beta": 118.15}, "sites": [["Cd", "4c", 0.1289, 0, 0.8713], ["Si", "4c", 0.1271, 0.4871, 0.3822], ["As", "2a", 0, 0.7016, 0], ["P", "2b", 0, 0.2861, 0.5], ["P", "4c", 0.2497, 0.2394, 0.2969]], "relaxed_in": "r²SCAN", "starting_structure": "a calculated one from the Open Quantum Materials Database"}, "ground_state": {"method": "r²SCAN", "program": "our DFT code", "energy_above_hull_meV_per_atom": 3, "magnetic_order": "none"}, "notes_on_the_results": {"notes": ["VASP then ran HSE06 on two of the defect's structures and on the perfect cell, with the atoms held. Those are the states that were stable in r²SCAN or might become so, and the hybrid hasn't tested any other charge. The valence-band top is the perfect cell's highest level, moved by r²SCAN's step from its k-point to the true top, and the gap of 1.9 eV is HSE06's by our DFT code.", "As the Fermi level rises through the gap, the defect's charge goes from 0 to −1. (0/−1) is shallow: no deeper state of its hole was found, and a hydrogen-like model with a calculated band mass of 0.32 free-electron masses binds it by roughly 0.028 eV. No positive state was found to be stable in the gap.", "Counting from the valence-band top, the study from r²SCAN's energies, in the same gap, has (0/−1) shallow, about 0.028 eV from the valence-band top by a hydrogen-like model.", "At a charge of −1, it has 2 Si at 1.85 Å and 2 Cd at 2.33 Å, where As had 2 Si at 2.35 Å and 2 Cd at 2.64 Å.", "In HSE06 some of the charge is in a band at a charge of 0, so that state is left out.", "These further numbers aren't settled. A state at a charge of 0 isn't counted, since some of the charge is in a band. If it is counted, then by HSE06's own states, at 0 and −1, (0/−1) lies 0.14 eV above the valence-band top. The energy of so spread a hole depends on the cell. At its one k-point, the perfect crystal's highest filled level lies 0.23 eV below the valence-band top, and the hole gains up to 0.12 eV by exchange with itself."]}, "run_times": {"this_property": ["Our DFT code, r²SCAN single point (8 atoms, 60 k-points): 8 s on 4 vCPUs (AMD EPYC).", "Our DFT code, HSE06 single point with band energies (8 atoms, 60 k-points, bands at 5 k-points): 96 s on 16 vCPUs (AMD EPYC).", "Our DFT code, r²SCAN single point with band energies (8 atoms, 5×5×5 k-mesh, bands at 4 k-points): 11 s on 4 vCPUs (AMD EPYC).", "Our DFT code, r²SCAN DFPT Γ-point phonons, permittivity and Born charges with their ground state (8 atoms, 96 k-points, further k-points of its own for the field's response): 45 s on 16 vCPUs (AMD EPYC).", "pydefect, finite-size charge corrections, 9 runs: 2 to 3 s each on 4 vCPUs, summing to 19 s.", "Its runs, timed or not, include those on the perfect crystal, and the semilocal search for the defect's structures."]}}